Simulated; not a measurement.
{"formula": "Bi2MgTe4", "space_group": "R-3m", "property": "infrared spectrum", "method": {"name": "r²SCAN+rVV10, from the harmonic vibrations at Γ and the Born charges, with the response to a field in r²SCAN", "program": "dft", "known_error": "In our tests of r²SCAN on 200 measured infrared and Raman lines of 41 crystals, half of the frequencies were within 1.6% and nine in ten within 7%, soft ones worst, but no intensity was compared with a measurement."}, "notes": ["By symmetry, the optical modes are 3A1g + 3Eg, seen in Raman spectra alone; and 3A2u + 3Eu, seen in infrared spectra alone.", "Only a few kinds of bond are examined in naming a mode's motion, so it may also stretch others.", "The lines are at their harmonic, transverse frequencies. Stability away from Γ wasn't calculated. Intensities are areas, averaged over directions and for a mole of the formula as it's written. A relative one has the largest as 100, and is null where symmetry forbids the line. Brackets give the direction of the field that is absorbed. Only the main shares of the kinetic energy are given.", "The remaining notes are on the crystal's structure and ground state.", "The ground state's two gaps alone don't show whether spin–orbit coupling has inverted the bands.", "Without spin–orbit coupling, the gap in r²SCAN+rVV10 of a compound of Pb, Bi or Po can be far wider than the real one, as it is in PbTe and Bi₂Te₃.", "With spin–orbit coupling a gap in r²SCAN+rVV10 is usually too narrow, unless the bands are inverted, so it needn't be nearer the real one than the gap without."], "caution": "Some of these results are doubtful; see the notes after them.", "values": {"infrared_active_lines": 6, "strongest_line_cm-1": 172, "its_intensity_km_per_mol": 986, "total_intensity_km_per_mol": 3177, "highest_polar_longitudinal_frequency_cm-1": 238, "lines": [{"frequency_cm-1": 28, "symmetry": "Eg", "relative_intensity": null, "raman_active": true, "kinetic_energy": "Bi 60%, Te 40%"}, {"frequency_cm-1": 48, "symmetry": "A1g", "relative_intensity": null, "raman_active": true, "kinetic_energy": "Bi 53%, Te 47%"}, {"frequency_cm-1": 57, "symmetry": "Eu (⊥ c)", "relative_intensity": 74, "raman_active": false, "kinetic_energy": "Te 60%, Bi 37%", "motion": "stretches Bi–Te"}, {"frequency_cm-1": 65, "symmetry": "Eg", "relative_intensity": null, "raman_active": true, "kinetic_energy": "Te 75%, Bi 25%", "motion": "stretches Bi–Te"}, {"frequency_cm-1": 89, "symmetry": "A2u (∥ c)", "relative_intensity": 7, "raman_active": false, "kinetic_energy": "Te 87%", "motion": "stretches Bi–Te"}, {"frequency_cm-1": 100, "symmetry": "Eu (⊥ c)", "relative_intensity": 88, "raman_active": false, "kinetic_energy": "Te 75%, Bi 18%", "motion": "stretches Bi–Te"}, {"frequency_cm-1": 108, "symmetry": "Eg", "relative_intensity": null, "raman_active": true, "kinetic_energy": "Te 85%, Bi 15%"}, {"frequency_cm-1": 120, "symmetry": "A1g", "relative_intensity": null, "raman_active": true, "kinetic_energy": "Te 100%"}, {"frequency_cm-1": 145, "symmetry": "A2u (∥ c)", "relative_intensity": 12, "raman_active": false, "kinetic_energy": "Te 56%, Bi 42%", "motion": "stretches Bi–Te"}, {"frequency_cm-1": 152, "symmetry": "A1g", "relative_intensity": null, "raman_active": true, "kinetic_energy": "Te 53%, Bi 47%", "motion": "stretches Bi–Te"}, {"frequency_cm-1": 172, "symmetry": "Eu (⊥ c)", "relative_intensity": 100, "raman_active": false, "kinetic_energy": "Mg 88%", "motion": "stretches Mg–Te"}, {"frequency_cm-1": 219, "symmetry": "A2u (∥ c)", "relative_intensity": 41, "raman_active": false, "kinetic_energy": "Mg 93%", "motion": "stretches Mg–Te"}]}, "structure": {"cell": {"a": 4.337, "c": 42.497}, "sites": [["Bi", "6c", 0, 0, 0.2455], ["Mg", "3a", 0, 0, 0], ["Te", "6c", 0, 0, 0.1282], ["Te", "6c", 0, 0, 0.3714]], "relaxed_in": "r²SCAN+rVV10", "starting_structure": "a calculated one from the Alexandria database"}, "ground_state": {"method": "r²SCAN+rVV10", "program": "dft", "energy_above_hull_meV_per_atom": 12, "magnetic_order": "none"}, "notes_on_the_results": {"notes": ["The second strongest line, at 100 cm⁻¹, is 88% as strong as the strongest, so a small error could make them change places.", "The Born charges, as means over directions and each element's atoms, are 4.57 for Bi, 3.48 for Mg and −3.15 for Te. A line's dipole needn't follow from the mean Born charges, since their principal values run from 2.10 to 5.80 for Bi and from −4.28 to −0.70 for Te.", "Spin–orbit coupling more than halves the gap in r²SCAN+rVV10, so these values, which leave it out, may be far off."]}, "run_times": {"this_property": ["r²SCAN+rVV10 finite-difference Γ-point phonons with their ground state (7 atoms, 98 k-points): 38 s on 16 vCPUs (Intel Xeon).", "r²SCAN DFPT permittivity and Born charges with their ground state (7 atoms, 98 k-points, 392-point k-mesh for the density and further k-points of its own for the field's response): 53 s on 16 vCPUs (Intel Xeon).", "Together these used 24 vCPU-minutes."]}}